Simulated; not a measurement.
{"series": "ZnO with 12 Na on cation sites and 12 X on cation sites, in a cell of 48 formula units, stress-free", "what_changes": "the element X", "about": "These values are gathered from the members' own records, and the series may have further members that aren't given here. A pair of members is compared in the methods that have both. The methods disagree on it if two put it in opposite orders, each by more than any stated margin, and it's otherwise too close to tell if one is within that margin. Signs are counted likewise. A percentage is null where the mean size is within the margin. Agreement between methods doesn't show that they're right.", "quantities": [{"quantity": "the rock salt phase's energy over the wurtzite phase's, in meV per formula unit", "methods_and_checks": ["DFT, from structures that the learned potential PET-MAD proposed. Each semilocal functional has its own relaxations, and any other method is a single point on those of r²SCAN+rVV10. Rock salt's cations are always quasi-random. The nearest checks against measurements follow, for r²SCAN+rVV10. The dopant's share past which rock salt is lower than wurtzite, against where it first appears in films: 33% off on 4 values (mark 25%). This missed our marks. It's 49% against 35 to 40% in AlScN, 37% against 58% in ZnMgO, and 19% against 30% in AlCrN."], "members": [{"member": "B", "note": "No value, as the rock salt phase distorted past our own limit of 0.40 Å rms."}, {"member": "Al", "r²SCAN+rVV10": -55.0, "r²SCAN": -7.6, "PBEsol": -18.9, "LDA": -57.5, "HSE06": 37.8}, {"member": "Ga", "r²SCAN+rVV10": -57.6, "r²SCAN": -5.3, "PBEsol": 4.1, "LDA": -32.7, "HSE06": 56.9}, {"member": "In", "r²SCAN+rVV10": -148.8, "r²SCAN": -102.8, "PBEsol": -76.6, "LDA": -106.1, "HSE06": -48.3}, {"member": "Sc", "note": "No value, as the wurtzite phase had 9 of its 24 columns turn over."}, {"member": "Y", "note": "No value, as the wurtzite phase stayed polar, but distorted past our own limit of 0.40 Å rms."}], "agreement": {"margin": 2.0, "all methods": {"on_each_member's_sign": {"agree": 1, "disagree": 2}, "on_each_pair's_order": {"agree": 2, "disagree": 1}}, "r²SCAN against r²SCAN+rVV10": {"on_each_member's_sign": {"agree": 3, "disagree": 0}, "on_each_pair's_order": {"agree": 2, "disagree": 1}, "mean_difference": 48.6, "mean_absolute_difference_as_percent_of_the_mean_size": 55.7, "mean_absolute_difference_in_changes_between_members_as_percent_of_their_mean_size": 6.7}, "PBEsol against r²SCAN+rVV10": {"on_each_member's_sign": {"agree": 2, "disagree": 1}, "on_each_pair's_order": {"agree": 2, "disagree": 1}, "mean_difference": 56.7, "mean_absolute_difference_as_percent_of_the_mean_size": 65.0, "mean_absolute_difference_in_changes_between_members_as_percent_of_their_mean_size": 38.5}, "LDA against r²SCAN+rVV10": {"on_each_member's_sign": {"agree": 3, "disagree": 0}, "on_each_pair's_order": {"agree": 2, "disagree": 1}, "mean_difference": 21.7, "mean_absolute_difference_as_percent_of_the_mean_size": 26.8, "mean_absolute_difference_in_changes_between_members_as_percent_of_their_mean_size": 48.2}, "HSE06 against r²SCAN+rVV10": {"on_each_member's_sign": {"agree": 1, "disagree": 2}, "on_each_pair's_order": {"agree": 2, "disagree": 1}, "mean_difference": 103.0, "mean_absolute_difference_as_percent_of_the_mean_size": 117.8, "mean_absolute_difference_in_changes_between_members_as_percent_of_their_mean_size": 23.1}}}, {"quantity": "the wurtzite phase's gap, in eV", "methods_and_checks": ["DFT, from structures that the learned potential PET-MAD proposed. Each semilocal functional has its own relaxations, and any other method is a single point on those of r²SCAN+rVV10. The gap counts a defect's level. The nearest checks against measurements follow. The HSE06 gap, against AlScN, AlBN, AlYN and ZnMgO films: 12% off on 13 values (mark 10%); the changes are 39% off; 7 of 8 go the right way. This missed our marks."], "members": [{"member": "B", "note": "The wurtzite phase isn't kept in r²SCAN and PBEsol.", "r²SCAN+rVV10": 1.93, "LDA": 1.57, "HSE06": 3.21}, {"member": "Al", "r²SCAN+rVV10": 1.13, "r²SCAN": 1.13, "PBEsol": 0.63, "LDA": 0.74, "HSE06": 2.2}, {"member": "Ga", "r²SCAN+rVV10": 0.57, "r²SCAN": 0.58, "PBEsol": 0.17, "LDA": 0.25, "HSE06": 1.59}, {"member": "In", "r²SCAN+rVV10": 0.65, "r²SCAN": 0.66, "PBEsol": 0.25, "LDA": 0.28, "HSE06": 1.72}, {"member": "Sc", "note": "No value, as the wurtzite phase had 9 of its 24 columns turn over."}, {"member": "Y", "note": "No value, as the wurtzite phase stayed polar, but distorted past our own limit of 0.40 Å rms."}], "agreement": {"margin": 0.03, "all methods": {"on_each_member's_sign": {"agree": 4, "disagree": 0}, "on_each_pair's_order": {"agree": 5, "disagree": 0, "too_close_to_tell": 1}}, "LDA against r²SCAN+rVV10": {"on_each_member's_sign": {"agree": 4, "disagree": 0}, "on_each_pair's_order": {"agree": 5, "disagree": 0, "too_close_to_tell": 1}, "mean_difference": -0.36, "mean_absolute_difference_as_percent_of_the_mean_size": 33.6, "mean_absolute_difference_in_changes_between_members_as_percent_of_their_mean_size": 4.8}, "HSE06 against r²SCAN+rVV10": {"on_each_member's_sign": {"agree": 4, "disagree": 0}, "on_each_pair's_order": {"agree": 6, "disagree": 0}, "mean_difference": 1.11, "mean_absolute_difference_as_percent_of_the_mean_size": 103.7, "mean_absolute_difference_in_changes_between_members_as_percent_of_their_mean_size": 17.1}, "r²SCAN against r²SCAN+rVV10": {"on_each_member's_sign": {"agree": 3, "disagree": 0}, "on_each_pair's_order": {"agree": 3, "disagree": 0}, "mean_difference": 0.00667, "mean_absolute_difference_as_percent_of_the_mean_size": 0.9, "mean_absolute_difference_in_changes_between_members_as_percent_of_their_mean_size": 1.8}, "PBEsol against r²SCAN+rVV10": {"on_each_member's_sign": {"agree": 3, "disagree": 0}, "on_each_pair's_order": {"agree": 3, "disagree": 0}, "mean_difference": -0.433, "mean_absolute_difference_as_percent_of_the_mean_size": 55.3, "mean_absolute_difference_in_changes_between_members_as_percent_of_their_mean_size": 17.9}}}, {"quantity": "the barrier to uniform reversal by the layered hexagonal structure, in meV per formula unit", "methods_and_checks": ["DFT, from structures that the learned potential PET-MAD proposed. Each semilocal functional has its own relaxations, and any other method is a single point on those of r²SCAN+rVV10. A barrier is its top over the starting state, so it leaves out the larger climb from any lower structure on the way. Barriers have no measured values. The nearest checks against measurements follow, for r²SCAN+rVV10. The steepest slope of a uniform reversal's energy against its polarisation, in stress-free cells, against alloy films' coercive fields: 4.0 times as large on 9 values (mark 50%). This missed our marks. In clamped AlScN it's 6 times. Films switch by nuclei and moving walls. That slope's relative changes, against those of coercive fields: the changes are 39% off; 12 of 14 go the right way. This met our marks."], "members": [{"member": "B", "note": "No value, as the reversed state had 2 of its 24 columns turn back."}, {"member": "Al", "note": "Its own record lists a doubt. In r²SCAN, the reversed state of the route by the layered hexagonal structure had 1 of its 24 columns turn back.", "r²SCAN+rVV10": 51.2, "PBEsol": 52.7, "LDA": 37.6, "HSE06": 74.0}, {"member": "Ga", "r²SCAN+rVV10": 51.0, "r²SCAN": 58.7, "PBEsol": 58.5, "LDA": 52.8, "HSE06": 79.6}, {"member": "In", "note": "Its own record lists a doubt. In r²SCAN+rVV10 the band by the layered hexagonal structure turns sharply at its highest image, which thus wasn't climbing when the band ended. So that barrier is only that image's height, and may be no saddle's.", "r²SCAN+rVV10": 10.3, "r²SCAN": 19.8, "PBEsol": 26.5, "LDA": 18.8, "HSE06": 29.9}, {"member": "Sc", "note": "No value, as the wurtzite phase had 9 of its 24 columns turn over."}, {"member": "Y", "note": "No value, as the wurtzite phase stayed polar, but distorted past our own limit of 0.40 Å rms."}], "agreement": {"margin": 2.0, "all methods": {"on_each_member's_sign": {"agree": 3, "disagree": 0}, "on_each_pair's_order": {"agree": 2, "disagree": 0, "too_close_to_tell": 1}}, "PBEsol against r²SCAN+rVV10": {"on_each_member's_sign": {"agree": 3, "disagree": 0}, "on_each_pair's_order": {"agree": 2, "disagree": 0, "too_close_to_tell": 1}, "mean_difference": 8.4, "mean_absolute_difference_as_percent_of_the_mean_size": 22.4, "mean_absolute_difference_in_changes_between_members_as_percent_of_their_mean_size": 35.9}, "LDA against r²SCAN+rVV10": {"on_each_member's_sign": {"agree": 3, "disagree": 0}, "on_each_pair's_order": {"agree": 2, "disagree": 0, "too_close_to_tell": 1}, "mean_difference": -1.1, "mean_absolute_difference_as_percent_of_the_mean_size": 21.2, "mean_absolute_difference_in_changes_between_members_as_percent_of_their_mean_size": 54.0}, "HSE06 against r²SCAN+rVV10": {"on_each_member's_sign": {"agree": 3, "disagree": 0}, "on_each_pair's_order": {"agree": 2, "disagree": 0, "too_close_to_tell": 1}, "mean_difference": 23.7, "mean_absolute_difference_as_percent_of_the_mean_size": 63.1, "mean_absolute_difference_in_changes_between_members_as_percent_of_their_mean_size": 22.0}, "r²SCAN against r²SCAN+rVV10": {"on_each_member's_sign": {"agree": 2, "disagree": 0}, "on_each_pair's_order": {"agree": 1, "disagree": 0}, "mean_difference": 8.6, "mean_absolute_difference_as_percent_of_the_mean_size": 28.1, "mean_absolute_difference_in_changes_between_members_as_percent_of_their_mean_size": 4.4}}}, {"quantity": "the barrier on the lowest free path found, in meV per formula unit", "methods_and_checks": ["DFT, from structures that the learned potential PET-MAD proposed. Each semilocal functional has its own relaxations, and any other method is a single point on those of r²SCAN+rVV10. A barrier is its top over the starting state, so it leaves out the larger climb from any lower structure on the way. On a free path the rows of atoms needn't reverse in step, so its barrier depends on the cell's size. The main method is r²SCAN+rVV10. The other methods have only the saddle that is highest in the main one. Barriers have no measured values. The nearest checks against measurements follow, for r²SCAN+rVV10. The steepest slope of a uniform reversal's energy against its polarisation, in stress-free cells, against alloy films' coercive fields: 4.0 times as large on 9 values (mark 50%). This missed our marks. In clamped AlScN it's 6 times. Films switch by nuclei and moving walls. That slope's relative changes, against those of coercive fields: the changes are 39% off; 12 of 14 go the right way. This met our marks."], "members": [{"member": "B", "note": "No value, for a reason that its own record gives."}, {"member": "Al", "r²SCAN+rVV10": 23.8, "r²SCAN": 20.0, "PBEsol": 18.7, "LDA": 23.9, "HSE06": 16.8}, {"member": "Ga", "note": "Its own record lists a doubt. In PBEsol and LDA no saddle was found near the free path's top, so it has no value there.", "r²SCAN+rVV10": 35.1, "r²SCAN": 32.1, "HSE06": 29.2}, {"member": "In", "r²SCAN+rVV10": 2.2, "r²SCAN": 8.4, "PBEsol": 15.3, "LDA": 9.1, "HSE06": 21.1}, {"member": "Sc", "note": "No value, as the wurtzite phase had 9 of its 24 columns turn over."}, {"member": "Y", "note": "No value, as the wurtzite phase stayed polar, but distorted past our own limit of 0.40 Å rms."}], "agreement": {"margin": 2.0, "all methods": {"on_each_member's_sign": {"agree": 3, "disagree": 0}, "on_each_pair's_order": {"agree": 2, "disagree": 1}}, "r²SCAN against r²SCAN+rVV10": {"on_each_member's_sign": {"agree": 3, "disagree": 0}, "on_each_pair's_order": {"agree": 3, "disagree": 0}, "mean_difference": -0.2, "mean_absolute_difference_as_percent_of_the_mean_size": 21.3, "mean_absolute_difference_in_changes_between_members_as_percent_of_their_mean_size": 30.4}, "HSE06 against r²SCAN+rVV10": {"on_each_member's_sign": {"agree": 3, "disagree": 0}, "on_each_pair's_order": {"agree": 2, "disagree": 1}, "mean_difference": 2.0, "mean_absolute_difference_as_percent_of_the_mean_size": 52.0, "mean_absolute_difference_in_changes_between_members_as_percent_of_their_mean_size": 78.7}, "PBEsol against r²SCAN+rVV10": {"on_each_member's_sign": {"agree": 2, "disagree": 0}, "on_each_pair's_order": {"agree": 1, "disagree": 0}, "mean_difference": 4.0, "mean_absolute_difference_as_percent_of_the_mean_size": 70.0, "mean_absolute_difference_in_changes_between_members_as_percent_of_their_mean_size": 84.3}, "LDA against r²SCAN+rVV10": {"on_each_member's_sign": {"agree": 2, "disagree": 0}, "on_each_pair's_order": {"agree": 1, "disagree": 0}, "mean_difference": 3.5, "mean_absolute_difference_as_percent_of_the_mean_size": 26.9, "mean_absolute_difference_in_changes_between_members_as_percent_of_their_mean_size": 31.5}}}, {"quantity": "the polarisation that reverses by the layered hexagonal structure, in μC/cm²", "methods_and_checks": ["DFT, from structures that the learned potential PET-MAD proposed. Each semilocal functional has its own relaxations, and any other method is a single point on those of r²SCAN+rVV10. The nearest checks against measurements follow, for r²SCAN+rVV10. The polarisation, against the remanent one of AlScN, AlBN, AlYN, AlGdN, GaScN and ZnMgO films: 7% off on 15 values (mark 10%); the changes are 37% off; 6 of 6 go the right way. This met our marks."], "members": [{"member": "B", "note": "No value, as the reversed state had 2 of its 24 columns turn back."}, {"member": "Al", "note": "Its own record lists a doubt. In r²SCAN, the reversed state of the route by the layered hexagonal structure had 1 of its 24 columns turn back.", "r²SCAN+rVV10": 79.1, "PBEsol": 79.0, "LDA": 81.4}, {"member": "Ga", "r²SCAN+rVV10": 78.5, "r²SCAN": 78.0, "PBEsol": 78.5, "LDA": 80.8}, {"member": "In", "r²SCAN+rVV10": 55.2, "r²SCAN": 62.3}, {"member": "Sc", "note": "No value, as the wurtzite phase had 9 of its 24 columns turn over."}, {"member": "Y", "note": "No value, as the wurtzite phase stayed polar, but distorted past our own limit of 0.40 Å rms."}], "agreement": {"margin": 0.3, "all methods": {"on_each_member's_sign": {"agree": 3, "disagree": 0}, "on_each_pair's_order": {"agree": 2, "disagree": 0}}, "PBEsol against r²SCAN+rVV10": {"on_each_member's_sign": {"agree": 2, "disagree": 0}, "on_each_pair's_order": {"agree": 1, "disagree": 0}, "mean_difference": -0.05, "mean_absolute_difference_as_percent_of_the_mean_size": 0.1, "mean_absolute_difference_in_changes_between_members_as_percent_of_their_mean_size": 16.7}, "LDA against r²SCAN+rVV10": {"on_each_member's_sign": {"agree": 2, "disagree": 0}, "on_each_pair's_order": {"agree": 1, "disagree": 0}, "mean_difference": 2.3, "mean_absolute_difference_as_percent_of_the_mean_size": 2.9, "mean_absolute_difference_in_changes_between_members_as_percent_of_their_mean_size": 0.0}, "r²SCAN against r²SCAN+rVV10": {"on_each_member's_sign": {"agree": 2, "disagree": 0}, "on_each_pair's_order": {"agree": 1, "disagree": 0}, "mean_difference": 3.3, "mean_absolute_difference_as_percent_of_the_mean_size": 5.7, "mean_absolute_difference_in_changes_between_members_as_percent_of_their_mean_size": 32.6}}}]}